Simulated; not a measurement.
{"series": "Zn adatoms on faces of Ru", "what_changes": "the face", "about": "These values are gathered from the members' own records, and the series may have further members that aren't given here. A pair of members is compared in the methods that have both. The methods disagree on it if two put it in opposite orders, each by more than any stated margin, and it's otherwise too close to tell if one is within that margin. Signs are counted likewise. A percentage is null where the mean size is within the margin. Agreement between methods doesn't show that they're right.", "quantities": [{"quantity": "barrier for hopping, in the easiest direction, in eV", "methods_and_checks": ["Plane-wave PAW in the DFT code. Sites and paths were searched on a learned potential that was corrected to each member's first method, and were converged in every semilocal one, while any hybrid's values are single points. A barrier for hopping is the highest saddle on the lowest route that was found from the adatom's lowest site to a copy of it, less that site's energy. On flat faces, mostly of metals, r²SCAN+rVV10's barriers have a median error of 26% against 87 measurements, which misses our mark of 20%."], "members": [{"member": "Ru(0001)", "note": "Its own record lists a doubt.", "r²SCAN+rVV10": 0.1, "PBEsol": 0.099, "RPBE": 0.074}, {"member": "Ru(10-10)", "note": "Its own record lists a doubt.", "PBEsol": 0.287, "r²SCAN+rVV10": 0.312, "RPBE": 0.232}], "agreement": {"margin": 0.02, "all methods": {"on_each_member's_sign": {"agree": 2, "disagree": 0}, "on_each_pair's_order": {"agree": 1, "disagree": 0}}, "PBEsol against r²SCAN+rVV10": {"on_each_member's_sign": {"agree": 2, "disagree": 0}, "on_each_pair's_order": {"agree": 1, "disagree": 0}, "mean_difference": -0.013, "mean_absolute_difference_as_percent_of_the_mean_size": 6.3, "mean_absolute_difference_in_changes_between_members_as_percent_of_their_mean_size": 11.3}, "RPBE against r²SCAN+rVV10": {"on_each_member's_sign": {"agree": 2, "disagree": 0}, "on_each_pair's_order": {"agree": 1, "disagree": 0}, "mean_difference": -0.053, "mean_absolute_difference_as_percent_of_the_mean_size": 25.7, "mean_absolute_difference_in_changes_between_members_as_percent_of_their_mean_size": 25.5}}}, {"quantity": "adsorption energy, in eV", "methods_and_checks": ["Plane-wave PAW in the DFT code. Sites and paths were searched on a learned potential that was corrected to each member's first method, and were converged in every semilocal one, while any hybrid's values are single points. An adsorption energy is from the clean slab and the free atom, and is negative where the atom binds. Against 26 measured adsorption energies of metal atoms, nearly all on metals, r²SCAN+rVV10's median error is 26% (0.53 eV; always guessing the measured median gives 15%), and it binds too strongly in 21. That misses our mark of 10%."], "members": [{"member": "Ru(0001)", "note": "Its own record lists a doubt.", "r²SCAN+rVV10": -2.072, "PBEsol": -1.98, "RPBE": -1.23}, {"member": "Ru(10-10)", "note": "Its own record lists a doubt.", "PBEsol": -2.301, "r²SCAN+rVV10": -2.413, "RPBE": -1.47}], "agreement": {"margin": 0.02, "all methods": {"on_each_member's_sign": {"agree": 2, "disagree": 0}, "on_each_pair's_order": {"agree": 1, "disagree": 0}}, "PBEsol against r²SCAN+rVV10": {"on_each_member's_sign": {"agree": 2, "disagree": 0}, "on_each_pair's_order": {"agree": 1, "disagree": 0}, "mean_difference": 0.102, "mean_absolute_difference_as_percent_of_the_mean_size": 4.5, "mean_absolute_difference_in_changes_between_members_as_percent_of_their_mean_size": 5.9}, "RPBE against r²SCAN+rVV10": {"on_each_member's_sign": {"agree": 2, "disagree": 0}, "on_each_pair's_order": {"agree": 1, "disagree": 0}, "mean_difference": 0.892, "mean_absolute_difference_as_percent_of_the_mean_size": 39.8, "mean_absolute_difference_in_changes_between_members_as_percent_of_their_mean_size": 29.6}}}]}